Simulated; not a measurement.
{"formula": "Hf3TiO8", "space_group": "P-1", "property": "point defect", "of": {"defect": "Al on Ti's site"}, "method": {"name": "r²SCAN supercell at one k-point, searched from several starting structures in PBEsol, relaxed in VASP, given its energies by single points in our DFT code, corrected for its size, and set against HSE06's band edges, with VASP's changes of energy in a larger supercell of 192 atoms", "program": "VASP 6.6.1 for the supercells' structures, with our DFT code for their energies, our DFT code for the band edges and the permittivity, and pydefect 0.10.1 for the correction", "known_error": "Twenty-four acceptors' levels were 0.26 eV from measured ones on average, and mostly too deep, and localised holes were up to 0.8 eV too deep; formation energies were 0.5 eV off for Schottky and Frenkel pairs, nearly all in halides, and a like calculation of neutral oxygen vacancies was 0.8 eV off; those tests had no larger supercell, with which 21 acceptors' error fell from 0.22 to 0.16 eV. All those tests but the oxygen vacancies' had VASP's energies for the supercells, and not our DFT code's. The cells weren't relaxed again in our DFT code, which would usually change the energies only slightly. A capture's relaxation and emission peak are more sensitive to that."}, "notes": ["Charges from +1 to −1 were calculated, in a supercell of 96 atoms whose images lie 10.5 Å apart. There, at one mean-value k-point, away from Γ, VASP relaxed 24 defect structures with PBEsol, and then, with r²SCAN, the best at each charge that the defect held. A relaxation stops, often at its first step in the second functional, once it is predicted to gain under 4 meV more in the first or 8 meV in the second, and that gain is counted. One that runs out of steps may have up to 50 meV left. The size correction (after Kumagai and Oba) uses a static permittivity of 18 to 30 by axis.", "The remaining notes are on the crystal's structure and ground state.", "In a wide-gap oxide of Ti, V, Nb, Ta, Mo or W, the gap in r²SCAN is typically 0 to 15% below the measured edge of absorption, by our tests."], "caution": "Some of these results are doubtful; see the notes after them.", "structure": {"cell": {"a": 5.044, "b": 5.26, "c": 10.203, "alpha": 90.66, "beta": 90.83, "gamma": 99.17}, "sites": [["Hf", "2i", 0.2154, 0.2859, 0.4804], ["Hf", "2i", 0.2183, 0.2916, 0.9786], ["Hf", "2i", 0.2201, 0.794, 0.7704], ["Ti", "2i", 0.2484, 0.7938, 0.2731], ["O", "2i", 0.0391, 0.0346, 0.6243], ["O", "2i", 0.0505, 0.0217, 0.1219], ["O", "2i", 0.0613, 0.533, 0.6248], ["O", "2i", 0.0633, 0.5293, 0.1342], ["O", "2i", 0.4273, 0.6471, 0.407], ["O", "2i", 0.426, 0.6567, 0.9168], ["O", "2i", 0.4337, 0.137, 0.3383], ["O", "2i", 0.4449, 0.16, 0.8323]], "relaxed_in": "r²SCAN", "starting_structure": "an ordered model of a disordered alloy, made by putting other elements into a structure from the Materials Project or the Crystallography Open Database and relaxing it with the learned potential PET-OMat"}, "values": {"host_band_gap_eV": 4.59, "stable_charges": [1, 0, -1], "transition_levels": [{"charges": "+1/0", "above_valence_band_eV": null, "below_conduction_band_eV": null}, {"charges": "0/-1", "above_valence_band_eV": 1.04, "below_conduction_band_eV": 3.54, "kind": "hole localised at the defect"}], "formation_energy_with_fermi_level_at_valence_band_top_eV": {"+1": 1.46, "0": 2.12, "-1": 3.16}, "formation_energy_with_fermi_level_in_mid_gap_eV": 0.87, "growth_for_these_energies": {"favours_the_defect": "most", "chemical_potentials_from_elements_at_0_K_eV": {"Al": -6.62, "Ti": -7.78}, "in_equilibrium_with": ["the phases into which the crystal would decompose, in its place", "O₂ gas at 1000 K and 1 bar", "solid TiO₂ from the Materials Project", "solid Al₂O₃ from the Materials Project"]}, "unpaired_electrons": {"+1": 0, "0": 1, "-1": 0}, "capture_of_a_carrier": {"charge_before": 0, "captures": "electron", "zero_phonon_line_eV": 3.54, "relaxation_energy_eV": 1.13, "mean_phonon_energy_meV": 52, "huang_rhys_factor": 21.7, "classical_barrier_to_nonradiative_capture_eV": 1.28, "emission_peak_if_radiative_eV": 2.41, "emission_width_at_300_K_eV": 0.65}}, "ground_state": {"method": "r²SCAN", "program": "our DFT code", "energy_above_hull_meV_per_atom": 27, "magnetic_order": "none"}, "notes_on_the_results": {"notes": ["Aligned by the mean electrostatic potential, HSE06's valence-band top lies 0.67 eV below r²SCAN's, and its conduction-band bottom 0.63 eV above r²SCAN's, whose gap is 3.29 eV with the supercell's settings. These values leave out spin–orbit coupling, which hardly changes the ground state's gap. Unless it is said below, a deep level stays put while those edges move, so its depth changes by that edge's shift.", "The formation energies and levels are from single points in our DFT code with r²SCAN, at the same k-point, on the structures that VASP relaxed: the perfect cell's and the defect's at charges of +1, 0 and −1, and also as the trapped hole distorts it. The elements' energies are our DFT code's too, as the chemical potentials are. The structures, the spins, the orbitals that decide which states count, the changes in the larger supercell and the relaxation that follows a capture are VASP's. So are r²SCAN's own gap and band edges above, and the energy by which the perfect crystal traps a carrier, which therefore compares only roughly with the energies here.", "With r²SCAN, VASP also relaxed the states that are stable or nearly so in a larger supercell, of 192 atoms whose images lie 13.4 Å apart, and corrected them likewise. That changed their energies by +0.05 eV at +1, +0.01 eV at 0, 0.00 eV at 0 with the hole trapped and +0.02 eV at −1. The results include those changes, while the structures, the relaxation that follows a capture and any other state's energy are the first cell's. Counting from the valence-band top, the first cell alone gave (+1/0) unsettled at 0.72 eV; (0/−1) at 1.02 eV.", "The level (+1/0) isn't settled, since if the localised hole comes out too deep, it comes out too near the valence band. The crossing (+1/−1) doesn't depend on that, and lies 0.85 eV above the valence-band top. At the level (0/−1) the hole is localised on a single O (one with 1 Al and 2 Hf neighbours). Its energy is taken from the orbital that it empties, in the distorted cell with that orbital filled, since r²SCAN would spread it out, and moves with the valence-band top from r²SCAN to HSE06.", "At a charge of −1, it has 6 O at 1.85 to 2.15 Å, where Ti had 6 O at 1.87 to 2.28 Å. At a charge of +1, it has 6 O at 1.85 to 2.25 Å, where Ti had 5 O at 1.87 to 2.11 Å, and lies 0.4 Å off the site, and one O atom has moved 0.8 Å off its site, and two O have formed a bond of 1.52 Å. At a charge of 0 the defect has the localised hole. 75% of its orbital is on one O. The O's bond to Al, of 1.93 Å, lengthens by 0.09 Å, and its 2 bonds to Hf, of 2.08 to 2.12 Å, lengthen by between 0.15 and 0.18 Å.", "These energies put the crystal 27 meV per atom above its competing phases of other formulas, which is within the functional's error, so it is taken as level with them, which narrows the chemical potentials' range or fixes them.", "At a charge of 0 the defect can capture an electron from the conduction-band bottom, which frees 3.54 eV. The atoms then move, by 2.8 amu^½ Å in mass-weighted distance, and give 1.13 eV to phonons, so the emission peaks at 2.41 eV. Of that relaxation, 0.30 eV is the correction for the cell's size, mostly for the ions' polarisation beyond it. The motion and its forces are only those within the cell. By the forces that set off that motion, the phonons' mean energy is 52 meV, and so the Huang–Rhys factor is 22. That makes the band 0.57 eV wide at half its height in the cold, and 0.65 eV at 300 K. The two states' parabolas cross 1.3 eV up, which is the classical barrier to capture without light. Any error in HSE06's gap passes into these energies. Stiff modes rule the phonons' mean energy, so the Huang–Rhys factor is a lower bound. The electron is taken from its band's edge, though by this method it first traps itself in this crystal, by 0.73 eV, which would lower the zero-phonon line by as much. In our tests in GaN, this method's emission peaks were 0.15 to 0.9 eV too low.", "By this method a hole also traps itself in the perfect crystal, by 0.32 eV, so no more than the rest of its depth binds it to the defect.", "These numbers aren't settled, and are only for information. Counted from the valence-band top, the runs put the level (+1/0) at 0.67 eV.", "O₂ is taken as no richer than at 1000 K and 1 bar, and all else is at 0 K. With the Fermi level less than 1.42 eV below the conduction-band bottom its energy is below zero, so it would form until it had pushed the Fermi level back.", "The charge 0 is stable by only 0.19 eV, which is within this method's error, so it may not be stable at all. This Al has no valence electron left to give once the defect's charge is −1, so at +1 the further holes are on the host's atoms. Only the nearest neighbours are listed, so longer bonds may be left out. In such a compound of Ti, HSE06's gap may be too wide as well as too narrow, and the levels' depths err with it. The edges' error also passes into the formation energies of charged states, and of those with a shallow or localised carrier."]}, "run_times": {"this_property": ["Our DFT code, r²SCAN single point, 6 runs: from 21 s (24 atoms, 40 k-points) to 5.1 min (96 atoms, 1 k-point, spin-polarised) on 4 vCPUs (Intel Xeon), summing to 14 min.", "Our DFT code, HSE06 single point with band energies (24 atoms, 18 k-points, bands at 7 k-points): 2.8 min on 16 vCPUs (AMD EPYC).", "Our DFT code, r²SCAN single point with band energies, 2 runs (24 atoms, 72 k-points): 32 s (bands at 4 k-points) and 1.8 min (bands at 14 k-points) on 4 vCPUs (Intel Xeon).", "Our DFT code, r²SCAN DFPT Γ-point phonons, permittivity and Born charges with their ground state (24 atoms, 40 k-points, further k-points of its own for the field's response): 3.3 min on 16 vCPUs (Intel Xeon).", "pydefect, finite-size charge corrections, 37 runs: 2 to 6 s each on 4 vCPUs, summing to 99 s.", "Its runs, timed or not, include those on the perfect crystal, and any on an element, but not those behind its hull of competing phases."]}}